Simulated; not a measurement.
{"step": "cyclo[CH2CHCHCHCHCH]* → CH2CHCHCHCHCH*", "face": "Cu(111)", "about": "Part of a network of reactions for the thermal atomic layer deposition of Cu on itself. The slab was cut from the crystal at rev-vdW-DF2's lattice (a = 3.608 Å), and is 6.2 Å thick, with its lowest 50% of atoms held. In rev-vdW-DF2's tests of this slab with Cl, CO and an adatom, a finer k-mesh than the energies' moved an energy of adsorption by up to 0.02 eV (1.4%), a wider cell (where the site was the same) by 0.03 eV (2.2%), and more held layers by 0.04 eV (3.0%), where the percentages are of those energies' mean size.", "method": "Plane-wave PAW DFT in our DFT code. rev-vdW-DF2 made the structures and vibrations, from starts that learned potentials proposed, and r²SCAN+rVV10, optB88-vdW and RPBE are single points on those structures. optB88-vdW is close kin to rev-vdW-DF2, so their agreement shows little, and RPBE has no dispersion, so it binds large fragments too weakly. A star marks what is adsorbed. Each fragment is alone in its cell on a clean face, where a film that grows is crowded and rough. Energies are electronic, with no zero-point energy unless they say so. The slab is Cu64, with its lowest 32 atoms held, in a cell of 0.90 nm² by 22.5 Å, with a dipole correction. Its k-mesh is 2×2 shifted for structures and 4×4 shifted for energies, which are extrapolated from a Gaussian smearing of 0.2 eV. Each energy had a search for lower electronic states. rev-vdW-DF2's also tested for a magnet, and the other methods have spin only where it found one. Wavenumbers are with the slab held still, so by the reduced mass the stretch of a bond to one of its atoms is too low, by up to about half where that atom is much the lighter. Reactants and products are each at their lowest found, and apart, from runs that aren't among those timed here. Atoms count as bonded within 1.22 times the sum of their covalent radii plus 0.1 Å, and hollows of different stacking aren't told apart.", "search": "The learned potential PET-MAD began 18 scans and 40 guesses with the bonds half made, and refined the lowest, which it also tried at 24 other places. Another learned potential climbed from 32 copies of the lowest tops. DFT tried 2 of the lowest paths, and a lower one may exist. Moves between sites and conformers are taken to be faster than the step. One calculator jumped between all these structures, which is the likely cause of any warning on its trajectory's energy.", "known_errors": ["Against 15 barriers of small molecules on Ru, Rh, Ir and NiAl, derived from measurements (three are those of functionals that match molecular beams, one of them RPBE), the mean absolute error was 0.41 eV (46% of the mean size) in rev-vdW-DF2, 0.50 (55%) in r²SCAN+rVV10, 0.35 (39%) in optB88-vdW and 0.16 (18%) in RPBE. On average rev-vdW-DF2 put the 7 from the gas 0.56 eV (77%) too low, the 5 splittings on the surface 0.29 eV (31%) too low and the 3 recombinations 0.28 eV (22%) too high. In rev-vdW-DF2, 29 differences between them of over 0.2 eV (0.87 on average) were 58% off, and 86% had the right sign. So rev-vdW-DF2 missed our pass mark (0.2 eV and 25%, with differences under 50% off and 85% right in sign). RPBE met it. Trends between faces are barely tested. No measured case had a halogen, a precursor or a large ligand, or was on Mo or a silicide.", "A random 162 steps were searched again on PET-MAD alone, about three times as hard and from another seed. In rev-vdW-DF2 its top was over 0.1 eV lower (about 14% of a typical barrier) in 24, and that much higher in 11. Only 10 of the lower ones were converged saddles that lead to the products, and those were at most 0.5 eV lower.", "As a test of the program alone, VASP made r²SCAN+rVV10 single points on the same structures for 1099 steps of smaller fragments without spin. Its barriers differed from our DFT code's by a mean 0.004 eV (0.6% of their mean size), and by at most 0.03."], "outcome": "The top is a saddle that was converged on DFT's forces, with a negative curvature along its mode. DFT relaxations from its two sides gave the structures before and after it. Those could stop at 0.05 eV/Å, so either may be a shelf and no true minimum.", "top_above_the_reactants_eV": {"rev-vdW-DF2": 1.76, "r²SCAN+rVV10": 1.68, "optB88-vdW": 1.84, "RPBE": 1.89, "range": "0.21 eV, 12% of their mean size (0.16 eV without RPBE)"}, "reaction_energy_eV": {"rev-vdW-DF2": 0.8, "r²SCAN+rVV10": 0.64, "optB88-vdW": 0.82, "RPBE": 0.84, "range": "0.20 eV, 26% of their mean size (0.18 eV without RPBE)", "signs": "agree"}, "rates": {"about": "By transition-state theory, at kT/h over the highest in free energy of the top and the two sides, with no tunnelling, diffusion or count of equivalent paths. Where two fragments meet, a constant is per site, and is to be multiplied by both coverages. The adsorbate's atoms vibrate harmonically on a rigid slab, with imaginary modes and those under 50 cm⁻¹ raised to that, which understates the entropy of what is loosely bound.", "°C": [200, 300, 400], "forward": {"rev-vdW-DF2_zero_point_change_to_the_top_eV": -0.13, "rev-vdW-DF2_prefactor_over_the_top_at_300_°C_per_s": "4.1e+12", "log10_rate_constant_per_s": {"rev-vdW-DF2": [-4.8, -1.7, 0.5], "r²SCAN+rVV10": [-4.0, -1.0, 1.1], "optB88-vdW": [-5.7, -2.5, -0.1], "RPBE": [-6.3, -2.9, -0.5], "range": [2.3, 1.9, 1.6], "range_without_RPBE": [1.7, 1.5, 1.2]}}, "backward": {"rev-vdW-DF2_zero_point_change_to_the_top_eV": -0.03, "rev-vdW-DF2_prefactor_over_the_top_at_300_°C_per_s": "2.8e+12", "log10_rate_constant_per_s": {"rev-vdW-DF2": [2.5, 4.3, 5.5], "r²SCAN+rVV10": [1.7, 3.6, 4.9], "optB88-vdW": [1.9, 3.7, 5.0], "RPBE": [1.6, 3.5, 4.8], "range": [0.9, 0.8, 0.7], "range_without_RPBE": [0.8, 0.7, 0.6]}}}, "in_rev-vdW-DF2": {"apart": {"cyclo[CH2CHCHCHCHCH]*": "C to 1 Cu (×3)", "CH2CHCHCHCHCH*": "C to 3 Cu; C to 1 Cu (×5)"}, "along_the_path": {"before": {"eV_against_the_top_on_the_structures_mesh": -1.86, "parting_C5–C7_Å": 1.51, "bonded": "C to 1 Cu (×3)"}, "top": {"eV_against_the_top_on_the_structures_mesh": 0.0, "parting_C5–C7_Å": 2.25, "bonded": "C to 1 Cu (×5); C to 3 Cu"}, "after": {"eV_against_the_top_on_the_structures_mesh": -0.78, "parting_C5–C7_Å": 3.38, "bonded": "C to 1 Cu (×5); C to 3 Cu"}}, "at_the_top": {"bonds_to_the_slab_Å": {"C1–Cu(s)": [2.35], "C3–Cu(s)": [2.13], "C5–Cu(s)": [1.98, 2.12, 2.23], "C7–Cu(s)": [2.15], "C10–Cu(s)": [2.22], "C12–Cu(s)": [2.17]}, "own_bonds_Å": {"C1–C3": 1.44, "C3–C5": 1.43, "C7–C10": 1.46, "C1–C12": 1.42, "C10–C12": 1.44}, "bader_charge_e": -0.6, "bader_charges_e": {"C1": -0.09, "C3": -0.09, "C5": -0.35, "C7": -0.11, "C10": -0.13, "C12": -0.11}, "work_function_eV": {"clean": 5.02, "with_it": 3.99}, "d_band_centre_of_the_bonded_atoms_when_clean_eV": -2.44, "largest_move_of_a_slab_atom_Å": 0.35, "wavenumbers_cm-1": "380i 62 104 164 208 241 285 331 408 439 470 526 641 697 747 779 798 807 851 877 943 980 1018 1083 1101 1137 1188 1311 1340 1400 1405 1427 2893 2947 2973 3014 3041 3043 3058", "structure_Å": "C1 0.00 0.00 2.23; H2 -0.10 -1.04 2.56; C3 1.34 0.52 2.14; H4 2.11 -0.03 2.69; C5 1.67 1.80 1.60; H6 2.54 2.29 2.07; C7 -0.06 2.99 2.38; H8 0.51 2.71 3.26; H9 -0.18 4.08 2.31; C10 -1.25 2.20 2.08; H11 -2.23 2.67 2.26; C12 -1.20 0.76 2.17; H13 -2.13 0.24 2.39; Cu(s) -0.88 0.29 0.08; Cu(s) 1.78 0.35 0.06; Cu(s) 0.49 2.74 0.31; Cu(s) 3.04 2.57 0.00; Cu(s) -2.06 2.57 0.05"}}, "run_times": ["a search for a fragment's poses with the learned potential PET-MAD (77 atoms): 797 s on 16 vCPUs (Intel Xeon).", "a search for a step's saddles with the learned potential PET-MAD (77 atoms): 727 s on 16 vCPUs (AMD EPYC).", "rev-vdW-DF2 search for a saddle and its ends in our DFT code, with the learned potential PET-MAD choosing the steps (77 atoms): 629 s on 16 vCPUs (AMD EPYC).", "rev-vdW-DF2 relaxation of a slab in our DFT code (64 atoms): 33 s on 16 vCPUs (AMD EPYC).", "rev-vdW-DF2 single point on a slab in our DFT code, with a search for lower electronic states, 3 runs (64 to 77 atoms): 61 to 544 s each on 16 vCPUs (AMD EPYC, Intel Xeon).", "r²SCAN+rVV10 single point on a slab in our DFT code, with a search for lower electronic states, 2 runs (64 to 77 atoms): 156 to 218 s each on 16 vCPUs (AMD EPYC).", "optB88-vdW single point on a slab in our DFT code, with a search for lower electronic states, 2 runs (64 to 77 atoms): 51 to 68 s each on 16 vCPUs (AMD EPYC).", "RPBE single point on a slab in our DFT code, with a search for lower electronic states, 2 runs (64 to 77 atoms): 42 to 67 s each on 16 vCPUs (AMD EPYC).", "searches for saddles and their ends with a learned potential, and not DFT (77 atoms): 25 s on one shared H100.", "rev-vdW-DF2 force constants of an adsorbate by finite differences in our DFT code, 3 runs (77 atoms): 532 to 852 s each on 16 vCPUs (Intel Xeon)."]}